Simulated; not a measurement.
{"formula": "Sn6Te5Se", "space_group": "C2/m", "property": "band gap", "method": {"name": "HSE06, without phonons or spin–orbit coupling, but for the values that name the coupling", "program": "dft", "known_error": "In our tests HSE06 closed several narrow gaps, of up to 0.3 eV, and an optical one of 0.75 eV. A zero can also be false where the real crystal has a lower symmetry."}, "notes": ["The calculation keeps the crystal's symmetry, so it could miss a gap that needs orbitals or charges to order, or atoms to pair.", "The remaining notes are on the crystal's structure and ground state.", "The ground state's two gaps alone don't show whether spin–orbit coupling has inverted the bands."], "caution": "The crystal's structure or ground state is in some doubt; see the notes after the results.", "structure": {"cell": {"a": 7.679, "b": 13.32, "c": 7.684, "beta": 109.54}, "sites": [["Sn", "4i", 0.2588, 0, 0.7448], ["Sn", "8j", 0.2429, 0.3384, 0.7441], ["Te", "2a", 0, 0, 0], ["Te", "4g", 0, 0.3278, 0], ["Te", "4h", 0, 0.1654, 0.5], ["Se", "2d", 0, 0.5, 0.5]], "relaxed_in": "r²SCAN+rVV10", "starting_structure": "a calculated one from the Alexandria database"}, "values": {"band_gap_eV": 0.0, "band_gap_with_spin_orbit_eV": 0.0}, "ground_state": {"method": "r²SCAN+rVV10", "program": "dft", "energy_above_hull_meV_per_atom": 15, "band_gap_eV": 0.0, "band_gap_with_spin_orbit_eV": 0.08, "magnetic_order": "none"}, "notes_on_the_results": {"notes": ["The bands touch, cross or nearly do, so any gap is under 0.05 eV.", "The band edges aren't followed once the gap has closed, so how far the bands overlap or have crossed is unknown.", "When HSE06 is made self-consistent with spin–orbit coupling, any gap is still under 0.05 eV.", "The remaining notes are on the crystal's structure and ground state.", "The ground state's bands, in r²SCAN+rVV10, touch or overlap only slightly, and that functional can close a real gap."]}, "run_times": {"this_property": ["HSE06 single point with band energies (12 atoms, 36 k-points, bands at 5 k-points): 3.4 min on 16 vCPUs (AMD EPYC).", "HSE06+SOC single point with band energies (12 atoms, 36 k-points, bands at 1 k-point): 13 min on 32 vCPUs (AMD EPYC).", "Together these used 7.6 vCPU-hours."]}}